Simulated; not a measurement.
{"formula": "TbAuSn", "space_group": "P6_3mc", "property": "Seebeck coefficient against doping and temperature", "of": {"carriers": "electrons"}, "method": {"name": "Boltzmann equation at a constant relaxation time, on r²SCAN's bands with spin–orbit coupling", "program": "VASP 6.6.1 and BoltzTraP2 26.3.1", "known_error": "In our tests on six undoped semimetals at 300 K, it had the wrong sign in four, and missed the measured coefficients by 9 to 177 μV/K. In later tests with our DFT code on ScAs and WSi₂, whose bands overlap by over 1 eV, it had the right signs, and missed their small coefficients by up to 7 μV/K. Our only test on a doped crystal whose bands overlap by over 0.1 eV in r²SCAN was Cu₃SbSe₄, which is really a semiconductor, and there it missed measured coefficients by up to 340 μV/K."}, "notes": ["The bands are VASP's, with its own PAW files, since our DFT code can't give spin–orbit coupling with the PAW files that we made to hold 4f in the core. So their gap without the coupling can differ from the ground state's.", "Each mass is that of one parabolic band with as many electrons and the same conductivity or Seebeck coefficient. Those are of the electrons alone, and count the undoped crystal's own among them.", "The values without an axis are for grains of all orientations side by side.", "While one sign of carrier conducts, the coefficient depends on how the relaxation time changes with energy, and not on its length. The second set of values has scattering in proportion to the density of states, which in doped crystals missed measurements by more, nearly always falling short, and sometimes had the wrong sign. Among undoped semimetals it had the measured sign in CoSi, NbP, NbAs, TaAs and ScAs, but on r²SCAN's bands not in Fe₂VAl.", "Doping only moves the Fermi level in the static crystal's bands, which is crude at 10²¹ per cm³. Phonon drag and polarons are left out, and whether the crystal can be so doped or so heated isn't calculated.", "The remaining notes are on the crystal's structure and ground state.", "A real form can lie above another if it is made at high pressure or temperature. DFT can also misrank two forms, as r²SCAN puts rutile above anatase, and hcp Co above bcc.", "Tb is calculated as trivalent, with its 4f electrons held in the core, so their moment and levels are left out. Its PAW file is pslibrary's, regenerated with an added f projector that was set by agreement with VASP.", "The ground state's values with spin–orbit coupling are our DFT code's without it, plus the changes that VASP finds in r²SCAN, since our DFT code can't add it with our PAW files that hold 4f electrons in the core."], "caution": "Some of these results are doubtful; see the notes after them.", "structure": {"cell": {"a": 4.673, "c": 7.479}, "sites": [["Tb", "2a", 0, 0, 0], ["Au", "2b", "1/3", "2/3", 0.1701], ["Sn", "2b", "1/3", "2/3", 0.7741]], "relaxed_in": "r²SCAN", "starting_structure": "a calculated one from the Materials Project"}, "values": {"net_doping_per_cm3": [1e+18, 1e+19, 1e+20, 1e+21], "seebeck_coefficient_microvolt_per_K": {"300 K": [-17, -17, -20, -31], "600 K": [-21, -22, -28, -49], "900 K": [-21, -21, -27, -57]}, "seebeck_coefficient_with_scattering_by_density_of_states_microvolt_per_K": {"300 K": [89, 88, 80, 27], "600 K": [95, 96, 103, 87], "900 K": [70, 71, 80, 104]}, "seebeck_coefficient_by_axis_microvolt_per_K": {"a": {"300 K": [-13, -13, -16, -24], "600 K": [-14, -15, -19, -37], "900 K": [-11, -12, -17, -40]}, "c": {"300 K": [-39, -39, -43, -56], "600 K": [-61, -62, -71, -93], "900 K": [-68, -69, -80, -112]}}, "conductivity_over_relaxation_time_1e18_per_ohm_m_s": {"300 K": [48, 48, 50, 70], "600 K": [50, 51, 52, 70], "900 K": [54, 54, 55, 70]}, "conductivity_over_relaxation_time_by_axis_1e18_per_ohm_m_s": {"a": {"300 K": [62, 62, 64, 83], "600 K": [64, 64, 65, 82], "900 K": [68, 68, 69, 82]}, "c": {"300 K": [21, 21, 23, 44], "600 K": [23, 23, 25, 46], "900 K": [26, 26, 28, 47]}}, "undoped_seebeck_coefficient_microvolt_per_K": {"300 K": -17, "600 K": -21, "900 K": -21}, "undoped_seebeck_coefficient_with_scattering_by_density_of_states_microvolt_per_K": {"300 K": 89, "600 K": 94, "900 K": 70}, "undoped_seebeck_coefficient_by_axis_microvolt_per_K": {"a": {"300 K": -13, "600 K": -14, "900 K": -11}, "c": {"300 K": -39, "600 K": -61, "900 K": -68}}, "undoped_conductivity_over_relaxation_time_1e18_per_ohm_m_s": {"300 K": 48, "600 K": 50, "900 K": 54}, "undoped_conductivity_over_relaxation_time_by_axis_1e18_per_ohm_m_s": {"a": {"300 K": 62, "600 K": 64, "900 K": 68}, "c": {"300 K": 21, "600 K": 23, "900 K": 26}}, "undoped_carriers_of_each_sign_per_cm3": {"300 K": 2.4e+20, "600 K": 2.7e+20, "900 K": 3.2e+20}, "fermi_level_above_the_conduction_band_bottom_eV": {"300 K": [0.07, 0.07, 0.09, 0.18], "600 K": [0.04, 0.04, 0.06, 0.16], "900 K": [0.0, 0.0, 0.02, 0.14]}, "conductivity_mass_in_electron_masses": {"300 K": [0.59, 0.59, 0.62, 0.8], "600 K": [0.7, 0.7, 0.72, 0.84], "900 K": [0.8, 0.8, 0.81, 0.88]}, "seebeck_mass_in_electron_masses": {"300 K": [1.8, 1.8, 1.8, 2.5], "600 K": [2.1, 2.1, 2.1, 2.3], "900 K": [2.1, 2.1, 2.1, 2.2]}, "highest_power_factor_over_relaxation_time_1e10_W_per_m_K2_s": {"300 K": 6.5, "600 K": 17, "900 K": 23}, "doping_at_that_power_factor_per_cm3": {"300 K": 1e+21, "600 K": 1e+21, "900 K": 1e+21}, "seebeck_coefficient_at_that_power_factor_microvolt_per_K": {"300 K": -31, "600 K": -49, "900 K": -57}, "overlap_of_these_bands_eV": 0.71}, "ground_state": {"method": "r²SCAN", "program": "our DFT code", "energy_above_hull_meV_per_atom": 52, "magnetic_order_without_4f_moments": "none"}, "notes_on_the_results": {"notes": ["The undoped crystal's own electrons and holes change the coefficient by 10 μV/K or more up to 10²¹ per cm³ at 300 K, up to 10²¹ at 600 K and up to 10²¹ at 900 K, and the second set's often at heavier doping and lower temperature too. Those values hang on the overlap, and on giving electrons and holes the same relaxation time. r²SCAN can close a real gap. In our DFT code and without spin–orbit coupling, HSE06 gives these bands no gap.", "The bands have an overlap of 0.71 eV, against an overlap of 0.70 eV without spin–orbit coupling. A narrow gap or an overlap can change much with the method, and these results with it. The 4f electrons of Tb are held in the core. That leaves out their moments, which would scatter the carriers, and their levels, which may lie in the gap and trap them.", "Within 0.3 eV of their bottom, the conduction bands have minima at M (3 valleys). Valleys with a barrier of under 15 meV between them count as one.", "BoltzTraP2 interpolated the bands from 670 k-points that symmetry leaves distinct, and misses further points in and around the overlap by about 3 meV.", "If the real crystal has a gap, even HSE06 may leave it too narrow or closed, since the structure was relaxed without one, which can move the bonds that set it.", "The undoped values hang on the overlap, and the coefficient above all on the assumption that electrons and holes have the same relaxation time. At 300, 600 and 900 K the two sets disagree even in its sign, so the bands alone don't settle it.", "The highest power factor is sought among the dopings of 10¹⁷ to 10²¹ per cm³ that give the coefficient the carriers' own sign, and leave the Fermi level within 0.5 eV of the overlap. At 300, 600 and 900 K it is still rising at one of those limits. At 300, 600 and 900 K its coefficient is under 100 μV/K in size, so the carriers' own conduction of heat would leave a poor thermoelectric.", "The remaining notes are on the crystal's structure and ground state.", "The crystal lies 52 meV per atom above another structure of this formula, one built by analogy with a form of GdAuSn, in space group F-43m."]}, "run_times": {"this_property": ["VASP, r²SCAN single point, 2 runs (6 atoms): 44 s (48 k-points, light settings) and 2.5 min (486 k-points) on 4 vCPUs (AMD EPYC).", "VASP, r²SCAN single point with band energies (6 atoms, 486 k-points, bands at 88 k-points): 2.5 min on 16 vCPUs (AMD EPYC).", "VASP, r²SCAN+SOC single point with band energies, 4 runs (6 atoms, 486 k-points): from 18 min (bands at 30 k-points) to 79 min (bands at 246 k-points) on 16 vCPUs (AMD EPYC), summing to 3.2 h.", "BoltzTraP2, band interpolation and Boltzmann transport (6 atoms, 20 bands, 670 irreducible k-points): 39 s on 4 vCPUs (AMD EPYC).", "BoltzTraP2, band interpolation and search for valleys (6 atoms, 20 bands, 670 irreducible k-points): 26 s on 4 vCPUs (AMD EPYC).", "Together these used 52 vCPU-hours."]}}